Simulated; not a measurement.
{"material": "Ni(001) on LaPO₄(010) (monazite structure)", "family": "metal films on oxides and halides", "design": {"metal": "Ni(001)", "substrate": "LaPO4(010)"}, "interface": "Ni(001) on LaPO₄(010) (monazite structure)", "metal_structure": "fcc", "model": "A clean film on a clean face, at 0 K. It is strained to a common cell with at least six of its atoms to a layer, and never to a smaller one or a multiple of that, even where the two lattices match, so it usually meets the face at many different sites. The work of adhesion is the work to part them, or twice the metal's surface energy if that is less. The contact angle follows from it by the Young–Dupré equation.", "method": "r²SCAN+rVV10 with PAW at 450 eV, in the DFT code. The learned potential PET-MAD searched for the face's reconstruction and the film's placing, and DFT relaxed the lowest that it found, with the ceramic's lower half held and the film's outer layers rigid. There is no dipole correction. Each material's crystal and surface energy, and an insulator's band edges, were calculated once beforehand, and aren't among this design's timed runs.", "check_against_measurements": {"summary": "The work of adhesion was compared with published wetting, mostly read at second hand (Harding 1970, Ogino 1973, Li 1992, Gladkikh 2015, and others). Nearly all is of liquid drops, whose works were divided by 0.78, the median ratio of the liquids' measured tensions to the calculated surface energies. On 46 pairs, changes were 0.73 J/m² off, against 0.84 for predicting none, but changes of substrate alone were no better than predicting none, and Fe, Co and Ni on silica came out about 1 J/m² too low. So the least change is supported only for a change of metal. A single contact angle, fitted to all pairs, does better, at 0.60. Pairs that reacted in the laboratory were left out, though some are allowed here, such as Ti on MgO. The angle was not scored, and the height and the barrier are unchecked. Three pairs that were found later, on Y₂O₃ and BaTiO₃, were missed by 0.4 to 0.6 J/m², and leave those figures nearly as they are. Only 16 of the listed crystals were compared, so the rest are unchecked, as are films of Sb, Bi and compounds.", "properties": {"work of adhesion": {"bar": "missed, with an error in a change of 0.73 J/m² where at most 0.45 was allowed, and 73% of signs right where 80% were needed", "least_change_taken_as_resolved": "0.8 J/m²"}}, "failed": {"a work of adhesion's change between two substrates": "an error in a change of 0.68 J/m², against a bar of 0.45 and 0.60 for predicting no change"}}, "known_limit": "The work to part is the strained film's, while the metal's surface energy is the unstrained one. The contact angle, the cap on the work of adhesion and any interface energy therefore mix the two, and may be biased where the strain changes the film's area by over 5%, as it does in this cell. The size of that bias wasn't calculated.", "warnings": ["The pair was screened for reactions by a potential with no spin, which can miss this metal's."], "work_of_adhesion_J_per_m2": 0.79, "work_to_part_J_per_m2": 0.79, "work_to_part_before_sides_relax_J_per_m2": 0.99, "work_to_part_by_PET_MAD_J_per_m2": 0.43, "given_back_as_sides_relax_J_per_m2": {"film": 0.08, "ceramic": 0.11}, "contact_angle_degrees": 137, "metal_surface_energy_J_per_m2": 2.91, "ceramic_surface_energy_mean_of_both_faces_J_per_m2": 0.8, "first_layer_above_highest_ceramic_atom_angstrom": 1.96, "first_layer_to_nearest_ceramic_atom": {"Ni–O": {"least_angstrom": 1.93, "mean_angstrom": 2.96, "film_atoms": 16, "film_atoms_near_the_least": 3, "near_means_within_angstrom": 0.35}, "Ni–La": {"least_angstrom": 3.1, "mean_angstrom": 3.83, "film_atoms": 16, "film_atoms_near_the_least": 4, "near_means_within_angstrom": 0.35}, "Ni–P": {"least_angstrom": 3.02, "mean_angstrom": 3.88, "film_atoms": 16, "film_atoms_near_the_least": 3, "near_means_within_angstrom": 0.35}}, "in_the_top_angstrom_of_a_cell_of_the_bare_face": "2 O and 1 P", "area_angstrom2": 86.2, "film_principal_strains": [-0.0409, -0.0647], "angle_as_laid_between_film_shortest_in_plane_bond_and_face_shortest_repeat_degrees": 45.3, "k_mesh": [4, 2, 1], "electron_barrier_with_HSE06_edges_eV": 3.82, "ceramic_HSE06_gap_on_its_mesh_eV": 7.56, "barrier_range_over_the_middle_atoms_eV": 0.3, "barrier_definition": "The bulk's HSE06 conduction edge, lined up on the electrostatic potential at the slab's middle atoms, less the slab's r²SCAN+rVV10 Fermi level. The range is the span of those atoms' line-ups. That span is between single sites of a thin, relaxed slab, and isn't the mean's error. In 173 test designs the innermost atoms alone moved the mean by at most about 0.25 eV.", "bulk_HSE06_and_r2SCAN_edges_seconds_on_16_CPUs": 391, "crystals": ["LaPO₄ is indexed in P21/c, with a = 6.492 Å, b = 7.067 Å, c = 8.277 Å, β = 126.6°, as DFT relaxed it. It started from the Crystallography Open Database's entry 9001647, which PET-MAD relaxed first."], "structure_relaxed_by_PET_MAD": {"cell_angstrom": [[-3.874, 5.209, 0.0], [-8.805, -10.419, 0.0], [0.0, 0.0, 32.16]], "elements": ["O", "O", "O", "O", "La", "La", "P", "P", "O", "O", "O", "O", "O", "O", "O", "O", "P", "P", "La", "La", "O", "O", "O", "O", "O", "O", "O", "O", "La", "La", "P", "P", "O", "O", "O", "O", "O", "O", "O", "O", "P", "P", "La", "La", "O", "O", "O", "O", "O", "O", "O", "O", "La", "La", "P", "P", "O", "O", "O", "O", "O", "O", "O", "O", "P", "P", "La", "La", "O", "O", "O", "O", "O", "O", "O", "O", "La", "La", "P", "P", "O", "O", "O", "O", "O", "O", "O", "O", "P", "P", "La", "La", "O", "O", "O", "O", "Ni", "Ni", "Ni", "Ni", "Ni", "Ni", "Ni", "Ni", "Ni", "Ni", "Ni", "Ni", "Ni", "Ni", "Ni", "Ni", "Ni", "Ni", "Ni", "Ni", "Ni", "Ni", "Ni", "Ni", "Ni", "Ni", "Ni", "Ni", "Ni", "Ni", "Ni", "Ni", "Ni", "Ni", "Ni", "Ni", "Ni", "Ni", "Ni", "Ni", "Ni", "Ni", "Ni", "Ni", "Ni", "Ni", "Ni", "Ni", "Ni", "Ni", "Ni", "Ni", "Ni", "Ni", "Ni", "Ni", "Ni", "Ni", "Ni", "Ni", "Ni", "Ni", "Ni", "Ni"], "positions_angstrom": [[-5.61, -0.474, 5.5], [-10.012, -5.684, 5.5], [-3.218, -1.29, 6.146], [-7.62, -6.499, 6.146], [-6.732, 1.346, 6.584], [-11.134, -3.864, 6.584], [-4.724, -1.242, 6.48], [-9.126, -6.452, 6.48], [-0.38, -0.24, 6.805], [-4.782, -5.45, 6.805], [-5.141, -2.728, 6.654], [-9.544, -7.938, 6.654], [-4.594, 2.404, 6.962], [-8.996, -2.805, 6.962], [-4.801, -0.417, 7.815], [-9.203, -5.627, 7.815], [-4.262, 3.72, 7.71], [-8.665, -1.489, 7.71], [-2.506, 0.94, 7.718], [-6.908, -4.27, 7.718], [-2.875, 3.44, 8.296], [-7.277, -1.769, 8.296], [-1.446, -1.162, 8.793], [-5.848, -6.371, 8.793], [-6.91, 1.172, 8.957], [-11.313, -4.038, 8.957], [-5.453, -3.491, 9.569], [-9.856, -8.7, 9.569], [-5.795, -0.864, 10.035], [-10.197, -6.073, 10.035], [-4.0, -3.548, 10.058], [-8.402, -8.757, 10.058], [-3.553, 0.678, 10.044], [-7.956, -4.531, 10.044], [-3.657, -2.124, 10.494], [-8.059, -7.334, 10.494], [-3.336, 3.088, 10.982], [-7.739, -2.122, 10.982], [-3.894, -4.588, 11.201], [-8.297, -9.798, 11.201], [-3.709, 1.632, 11.26], [-8.111, -3.577, 11.26], [-1.649, -0.934, 11.27], [-6.051, -6.144, 11.27], [-5.214, 1.678, 11.612], [-9.617, -3.531, 11.612], [-2.823, 1.033, 12.364], [-7.226, -4.177, 12.364], [-5.454, -1.033, 12.478], [-9.856, -6.242, 12.478], [-3.064, -1.672, 13.239], [-7.474, -6.897, 13.229], [-6.641, 0.92, 13.574], [-11.029, -4.277, 13.581], [-4.57, -1.624, 13.584], [-8.973, -6.837, 13.587], [-4.36, 4.58, 13.694], [-8.86, -0.591, 13.635], [-4.951, -3.075, 13.865], [-9.346, -8.289, 13.883], [-4.625, 2.119, 14.373], [-9.048, -3.046, 14.404], [-4.72, -0.668, 14.797], [-9.119, -5.883, 14.808], [-4.272, 3.531, 14.837], [-8.717, -1.604, 14.802], [-2.462, 0.829, 14.796], [-6.901, -4.31, 14.809], [-2.807, 3.435, 15.306], [-7.229, -1.634, 15.188], [-1.334, -1.181, 15.948], [-5.771, -6.306, 15.918], [-6.914, 1.185, 16.026], [-11.22, -4.132, 16.079], [-5.471, -3.395, 16.56], [-9.788, -8.695, 16.602], [-5.838, -0.888, 17.097], [-10.194, -6.247, 17.147], [-4.064, -3.654, 17.13], [-8.381, -8.962, 17.168], [-3.512, 0.448, 16.981], [-7.975, -4.797, 17.18], [-3.721, -2.318, 17.823], [-8.02, -7.625, 17.848], [-3.213, 2.72, 18.176], [-7.715, -2.337, 17.875], [-7.934, 0.338, 18.068], [-12.258, -4.97, 18.11], [-3.701, 1.27, 18.269], [-7.92, -3.778, 18.338], [-1.57, -1.335, 18.428], [-5.969, -6.428, 18.434], [-5.21, 1.295, 18.556], [-9.302, -3.796, 19.042], [-2.927, 0.466, 19.335], [-6.758, -4.225, 19.245], [-6.713, -3.834, 21.135], [-8.344, -1.436, 21.29], [-9.211, -3.689, 21.024], [-9.026, -6.065, 21.226], [-10.58, -0.956, 21.309], [-11.432, -3.06, 21.194], [-11.246, -5.377, 21.211], [-11.99, -7.559, 21.238], [-12.071, -10.002, 21.204], [-9.814, -8.239, 21.266], [-13.572, -5.323, 21.294], [-14.258, -7.504, 21.316], [-14.557, -9.773, 21.225], [-6.062, -1.614, 21.269], [-16.492, -7.172, 21.286], [-8.139, 0.923, 21.279], [-5.165, -2.936, 23.054], [-7.073, -0.346, 23.06], [-7.453, -2.64, 23.082], [-7.849, -4.877, 23.025], [-9.396, -0.002, 23.091], [-9.757, -2.314, 23.05], [-10.127, -4.558, 23.078], [-10.514, -6.827, 23.064], [-10.9, -9.12, 23.11], [-12.074, -1.945, 23.136], [-12.439, -4.222, 23.077], [-12.818, -6.511, 23.144], [-13.195, -8.794, 23.043], [-13.557, -11.055, 23.047], [-15.137, -6.182, 23.075], [-15.532, -8.486, 23.076], [-6.485, -3.912, 24.926], [-8.422, -1.307, 24.926], [-8.796, -3.586, 24.926], [-9.17, -5.865, 24.926], [-10.733, -0.981, 24.926], [-11.107, -3.26, 24.926], [-11.482, -5.54, 24.926], [-11.856, -7.819, 24.926], [-12.23, -10.098, 24.926], [-9.544, -8.144, 24.926], [-13.793, -5.214, 24.926], [-14.167, -7.493, 24.926], [-14.541, -9.772, 24.926], [-6.11, -1.633, 24.926], [-16.479, -7.168, 24.926], [-8.048, 0.972, 24.926], [-5.142, -2.935, 26.66], [-7.079, -0.33, 26.66], [-7.453, -2.609, 26.66], [-7.827, -4.888, 26.66], [-9.39, -0.005, 26.66], [-9.765, -2.284, 26.66], [-10.139, -4.563, 26.66], [-10.513, -6.842, 26.66], [-10.887, -9.121, 26.66], [-12.076, -1.958, 26.66], [-12.45, -4.237, 26.66], [-12.824, -6.516, 26.66], [-13.198, -8.796, 26.66], [-13.573, -11.075, 26.66], [-15.136, -6.191, 26.66], [-15.51, -8.47, 26.66]]}, "structure_relaxed_by_DFT": {"cell_angstrom": [[-3.874, 5.209, 0.0], [-8.805, -10.419, 0.0], [0.0, 0.0, 32.16]], "elements": ["O", "O", "O", "O", "La", "La", "P", "P", "O", "O", "O", "O", "O", "O", "O", "O", "P", "P", "La", "La", "O", "O", "O", "O", "O", "O", "O", "O", "La", "La", "P", "P", "O", "O", "O", "O", "O", "O", "O", "O", "P", "P", "La", "La", "O", "O", "O", "O", "O", "O", "O", "O", "La", "La", "P", "P", "O", "O", "O", "O", "O", "O", "O", "O", "P", "P", "La", "La", "O", "O", "O", "O", "O", "O", "O", "O", "La", "La", "P", "P", "O", "O", "O", "O", "O", "O", "O", "O", "P", "P", "La", "La", "O", "O", "O", "O", "Ni", "Ni", "Ni", "Ni", "Ni", "Ni", "Ni", "Ni", "Ni", "Ni", "Ni", "Ni", "Ni", "Ni", "Ni", "Ni", "Ni", "Ni", "Ni", "Ni", "Ni", "Ni", "Ni", "Ni", "Ni", "Ni", "Ni", "Ni", "Ni", "Ni", "Ni", "Ni", "Ni", "Ni", "Ni", "Ni", "Ni", "Ni", "Ni", "Ni", "Ni", "Ni", "Ni", "Ni", "Ni", "Ni", "Ni", "Ni", "Ni", "Ni", "Ni", "Ni", "Ni", "Ni", "Ni", "Ni", "Ni", "Ni", "Ni", "Ni", "Ni", "Ni", "Ni", "Ni"], "positions_angstrom": [[-5.61, -0.474, 5.5], [-10.012, -5.684, 5.5], [-3.218, -1.29, 6.146], [-7.62, -6.499, 6.146], [-6.732, 1.346, 6.584], [-11.134, -3.864, 6.584], [-4.724, -1.242, 6.48], [-9.126, -6.452, 6.48], [-0.38, -0.24, 6.805], [-4.782, -5.45, 6.805], [-5.141, -2.728, 6.654], [-9.544, -7.938, 6.654], [-4.594, 2.404, 6.962], [-8.996, -2.805, 6.962], [-4.801, -0.417, 7.815], [-9.203, -5.627, 7.815], [-4.262, 3.72, 7.71], [-8.665, -1.489, 7.71], [-2.506, 0.94, 7.718], [-6.908, -4.27, 7.718], [-2.875, 3.44, 8.296], [-7.277, -1.769, 8.296], [-1.446, -1.162, 8.793], [-5.848, -6.371, 8.793], [-6.91, 1.172, 8.957], [-11.313, -4.038, 8.957], [-5.453, -3.491, 9.569], [-9.856, -8.7, 9.569], [-5.795, -0.864, 10.035], [-10.197, -6.073, 10.035], [-4.0, -3.548, 10.058], [-8.402, -8.757, 10.058], [-3.553, 0.678, 10.044], [-7.956, -4.531, 10.044], [-3.657, -2.124, 10.494], [-8.059, -7.334, 10.494], [-3.336, 3.088, 10.982], [-7.739, -2.122, 10.982], [-3.894, -4.588, 11.201], [-8.297, -9.798, 11.201], [-3.709, 1.632, 11.26], [-8.111, -3.577, 11.26], [-1.649, -0.934, 11.27], [-6.051, -6.144, 11.27], [-5.214, 1.678, 11.612], [-9.617, -3.531, 11.612], [-2.823, 1.033, 12.364], [-7.226, -4.177, 12.364], [-5.454, -1.033, 12.478], [-9.856, -6.242, 12.478], [-3.062, -1.675, 13.233], [-7.47, -6.896, 13.225], [-6.64, 0.924, 13.565], [-11.027, -4.275, 13.573], [-4.568, -1.627, 13.581], [-8.97, -6.838, 13.584], [-4.361, 4.574, 13.659], [-8.853, -0.594, 13.612], [-4.948, -3.079, 13.864], [-9.342, -8.292, 13.88], [-4.624, 2.112, 14.364], [-9.044, -3.052, 14.388], [-4.717, -0.668, 14.792], [-9.117, -5.881, 14.802], [-4.268, 3.53, 14.807], [-8.71, -1.609, 14.777], [-2.458, 0.838, 14.78], [-6.898, -4.31, 14.794], [-2.805, 3.446, 15.278], [-7.225, -1.634, 15.172], [-1.336, -1.171, 15.912], [-5.767, -6.306, 15.891], [-6.916, 1.192, 16.009], [-11.217, -4.109, 16.06], [-5.475, -3.407, 16.561], [-9.789, -8.685, 16.591], [-5.828, -0.89, 17.075], [-10.191, -6.233, 17.132], [-4.061, -3.654, 17.116], [-8.38, -8.951, 17.149], [-3.494, 0.436, 16.96], [-7.966, -4.796, 17.134], [-3.722, -2.312, 17.803], [-8.024, -7.614, 17.839], [-3.215, 2.733, 18.121], [-7.709, -2.335, 17.856], [-7.917, 0.342, 18.061], [-12.252, -4.964, 18.087], [-3.689, 1.279, 18.233], [-7.933, -3.782, 18.298], [-1.575, -1.324, 18.355], [-5.97, -6.415, 18.368], [-5.196, 1.301, 18.519], [-9.33, -3.804, 18.965], [-2.89, 0.501, 19.3], [-6.797, -4.25, 19.226], [-6.756, -3.827, 21.134], [-8.368, -1.46, 21.345], [-9.287, -3.699, 20.995], [-9.033, -6.075, 21.286], [-10.587, -0.957, 21.365], [-11.529, -3.018, 21.183], [-11.216, -5.316, 21.217], [-12.041, -7.473, 21.227], [-12.02, -9.951, 21.197], [-9.913, -8.255, 21.224], [-13.55, -5.334, 21.333], [-14.291, -7.503, 21.345], [-14.486, -9.784, 21.291], [-6.092, -1.621, 21.338], [-16.515, -7.118, 21.336], [-8.124, 0.928, 21.304], [-5.147, -2.946, 23.085], [-7.076, -0.331, 23.093], [-7.433, -2.63, 23.138], [-7.836, -4.863, 23.059], [-9.388, -0.009, 23.118], [-9.745, -2.331, 23.089], [-10.116, -4.567, 23.131], [-10.515, -6.839, 23.074], [-10.884, -9.123, 23.161], [-12.061, -1.94, 23.181], [-12.428, -4.212, 23.09], [-12.82, -6.504, 23.194], [-13.175, -8.786, 23.074], [-13.56, -11.049, 23.102], [-15.14, -6.173, 23.108], [-15.519, -8.478, 23.099], [-6.477, -3.909, 24.967], [-8.414, -1.304, 24.967], [-8.788, -3.583, 24.967], [-9.162, -5.862, 24.967], [-10.725, -0.978, 24.967], [-11.1, -3.258, 24.967], [-11.474, -5.537, 24.967], [-11.848, -7.816, 24.967], [-12.222, -10.095, 24.967], [-9.536, -8.142, 24.967], [-13.785, -5.211, 24.967], [-14.159, -7.49, 24.967], [-14.534, -9.77, 24.967], [-6.103, -1.63, 24.967], [-16.471, -7.165, 24.967], [-8.04, 0.975, 24.967], [-5.134, -2.932, 26.7], [-7.071, -0.327, 26.7], [-7.445, -2.606, 26.7], [-7.82, -4.886, 26.7], [-9.382, -0.002, 26.7], [-9.757, -2.281, 26.7], [-10.131, -4.56, 26.7], [-10.505, -6.839, 26.7], [-10.879, -9.118, 26.7], [-12.068, -1.955, 26.7], [-12.442, -4.234, 26.7], [-12.816, -6.514, 26.7], [-13.191, -8.793, 26.7], [-13.565, -11.072, 26.7], [-15.128, -6.188, 26.7], [-15.502, -8.467, 26.7]]}, "run_times": ["search of a film's placings with PET-MAD (160 atoms): 213 s on 16 vCPUs (AMD EPYC).", "r²SCAN+rVV10 relaxation of a slab (160 atoms): 912 s on 60 vCPUs (AMD EPYC).", "r²SCAN+rVV10 relaxation of a slab, 4 runs (64 to 96 atoms): 48 to 1,002 s each on 16 vCPUs (AMD EPYC, Intel Xeon).", "r²SCAN+rVV10 levels of a slab (160 atoms): 256 s on 60 vCPUs (Intel Xeon)."]}